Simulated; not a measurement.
{"formula": "SrThF6", "space_group": "Fm-3m", "property": "electric field gradients and quadrupole couplings", "method": {"name": "r²SCAN", "program": "dft", "known_error": "In our tests on 74 crystals, 83 quadrupole couplings of various elements lay typically 10% from the measured ones, and within 25% four times in five, though small ones can be far off."}, "notes": ["The gradients are for atoms at rest. Vzz is the tensor's principal value of largest size.", "Spin–orbit coupling is left out, which can move the gradients at and beside Th. In our tests it moved some heavy elements' by next to nothing, and Bi's in Bi₂Se₃ by over half.", "The remaining notes are on the crystal's structure and ground state.", "The gap of a halide in r²SCAN is typically 25 to 35% too narrow, by our tests.", "With spin–orbit coupling a gap in r²SCAN is usually too narrow, so it needn't be nearer the real one than the gap without."], "caution": "The crystal's structure or ground state is in some doubt; see the notes after the results.", "structure": {"cell": {"a": 9.311}, "sites": [["Sr", "4a", 0, 0, 0], ["Th", "4b", 0.5, 0.5, 0.5], ["F", "24e", 0.2596, 0, 0]], "relaxed_in": "r²SCAN", "starting_structure": "a calculated one from the Alexandria database"}, "values": {"sites": {"Sr": {"Vzz_1e21_V_per_m2": 0.0}, "Th": {"Vzz_1e21_V_per_m2": 0.0}, "F": {"Vzz_1e21_V_per_m2": 2.11, "asymmetry": 0.0, "Vzz_axis": "along ⟨100⟩ (along its bonds to Sr and Th)"}}}, "ground_state": {"method": "r²SCAN", "program": "dft", "energy_above_hull_meV_per_atom": 153, "magnetic_order": "none"}, "notes_on_the_results": {"notes": ["Among the atoms of F, Vzz lies along 3 different directions.", "By Löwdin's projections, F's p orbital along the axis of Vzz holds 1.82 electrons, and the two across it 1.88 each on average. These counts move charge from anions to cations, so they compare only between sites with like neighbours, and to about 0.03 electron. In our tests an imbalance of under 0.2 electron followed the gradient poorly.", "The remaining notes are on the crystal's structure and ground state.", "The crystal lies 153 meV per atom above another structure of this formula, one from our own calculations in space group Cmmm."]}, "run_times": {"this_property": ["r²SCAN single point with electric field gradients (8 atoms, 6×6×6 k-mesh): 11 s on 4 vCPUs (Intel Xeon).", "r²SCAN single point (8 atoms, 6×6×6 k-mesh): 12 s on 4 vCPUs (Intel Xeon).", "Together these used 92 vCPU-seconds."]}}